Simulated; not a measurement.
{"conductor": "CoSi2 (fluorite)", "grain_boundary": "asymmetric 61.9° boundary (1 -5 5)/(-7 -1 1) (Σ17)", "guest": "Co in place of Si", "series": ["Co in place of Si at the asymmetric 61.9° boundary (1 -5 5)/(-7 -1 1) (Σ17) of CoSi2 (fluorite)", "7.93 guests per nm² at the asymmetric 61.9° boundary (1 -5 5)/(-7 -1 1) (Σ17) of CoSi2 (fluorite)"], "method_of_the_energies": "Plane-wave PAW DFT in our DFT code, at 0 K, without vibrations or spin–orbit coupling. The periodic cell has 234 atoms, and two boundaries about 14 Å apart, which an inversion makes alike. r²SCAN relaxed its atoms (to 0.015 eV/Å, on a coarser mesh, and without the program's test for saddles) and its third vector. The energies are single points on a mesh of 20 k-points in the whole zone, in a single layer along the normal, with a Gaussian smearing of 0.15 eV extrapolated to none, and with the search for lower electronic states on. Those in PBEsol and RPBE are on r²SCAN's structures, scaled evenly to each method's own bulk volume. The plane waves fade out smoothly around 510 eV in r²SCAN, 450 eV in PBEsol and 450 eV in RPBE. The segregation energy is the mean cost of moving a guest to the boundary from the perfect crystal, so a negative one favours the boundary. In the perfect crystal the guest is the same antisite, which needn't be the way in which the crystal takes up that excess. That cell is fixed, and has 144 sites and 80 k-points. Any of the host's formula units that are gained or lost count at the bulk's energy. The clean boundary has the same cutoffs and k-points.", "method_of_the_resistance": "Landauer transmission at zero bias between two semi-infinite perfect crystals, from plane-wave PAW DFT in our DFT code, in r²SCAN, PBEsol and LAK (the meta-GGA of Lebeda, Aschebrock and Kümmel), all on one structure. The junction's potential comes from a slab of 357 atoms, with about 15 Å or more of each crystal, k-points that span 38 Å or more, a Gaussian smearing of 0.1 eV and no search for lower electronic states. Each crystal's potential comes from a bulk run of its own. The plane waves fade out smoothly around 510 eV in r²SCAN, 390 eV in PBEsol and 570 eV in LAK. The conductance per area, G, is averaged over the electrons' energies at 300 K, with the atoms at rest, and is summed over 58 inequivalent k-points in r²SCAN, on a fixed mesh of 14×8. With G₁ and G₂ the perfect crystals' ballistic conductances, the specific resistance is 1/G − (1/G₁ + 1/G₂)/2, a formula that takes the arriving electrons' directions to be randomised. 1 fΩ m² is 10⁻¹⁵ Ω m². The junction is one boundary of the periodic cell, cut midway to the next on each side, and not relaxed again. The program's second, refined self-consistent run was left out.", "structure_found_by": "The clean boundary is the lowest that r²SCAN relaxed after a search on learned potentials. Each of its repeats was given 8 guests. 4 independent searches, and one more from their best, made 9,986 trials on the learned PET-MAD-XS, many with annealing, that varied the guests' places and the host's atoms. The learned PET-MAD ranked the best, and another learned potential annealed the lowest again. r²SCAN relaxed 19 candidates, and this is the lowest that ended soundly, as the relaxation's mesh ranked them. No larger repeat was tried, and the search kept the boundary to a layer about 10 Å thick. The host could rebuild, so the added resistance includes any change of the host's own form, and the segregation energy any gain that the clean boundary's search had missed. A guest here is one more Co atom and one Si atom fewer, on no fixed site.", "tests": "For three lone O and C atoms at such boundaries in Ru and Cu, finer meshes at the boundary changed the segregation energy by at most 0.025 eV (2.5%). A finer sum over k-points, with 15 Å of each crystal in place of 11, changed the added resistance by at most 3% of itself. Thicker grains weren't tested with a guest. Without one, grains about 1.7 times as thick changed the resistance by 7% in MoSi2, by 4% in Cu and by under 2% in seven other conductors. On 15 ordered grain boundaries in 11 conductors, 25 Å of each crystal in the slab changed the resistance by at most 0.5%. As a second code, SIESTA with TBtrans repeated 21 of our smaller general boundaries and faults in PBEsol, on the same structures and by the same formula. Of those, 9 had guests, and all were drawn at random. Our DFT code's whole resistance differed from SIESTA's by a median 0.9%, and by at most 19%.", "lab_check": "We found no usable measurement of what a known amount of an impurity adds to a boundary's resistance. On elemental metals' clean boundaries this method missed its lab check, as in earlier studies, since real polycrystals resisted up to several times as much. These energies haven't been compared with measurements.", "geometry": {"chosen": "At random, from the boundaries with unlike planes on the two sides that fit a small periodic cell, are turned by over 15° and lie over 10° from a symmetric one, leaving out those near Σ3 to Σ11. It stands for a general boundary, but isn't a draw from a real film's.", "lower grain": {"plane": "(1 -5 5)", "along_x": "[0 -1 -1]"}, "upper grain": {"plane": "(-7 -1 1)", "along_x": "[0 -1 -1]"}, "disorientation_deg": 61.9, "that_smallest_equivalent_rotation's_axis_from_the_boundary's_normal_deg": 37, "sigma": 17, "largest_strain_of_either_grain_in_the_plane_percent": 0.0, "r²SCAN_lattice_constants_A": [5.316, 5.316, 5.316]}, "doubts": ["The added resistance includes any change of the host's own form, which wasn't told apart from the guests' effect.", "Some of these results are doubtful; see the notes after them."], "guests_per_nm2": 7.93, "Co_atoms_beyond_the_formula's_per_nm2": 11.9, "segregation_energy_eV": {"r²SCAN": -1.19, "PBEsol": -1.6, "RPBE": -1.24}, "resistance": {"r²SCAN": {"specific_resistance_fOhm_m2": 3.4, "conductance_per_fOhm_m2": 0.2146, "perfect_crystal's_ballistic_conductance_per_fOhm_m2": {"lower grain": 0.8, "upper grain": 0.792}, "percent_of_channels_reflected": {"lower grain": 73.2, "upper grain": 72.9}, "percent_that_must_reflect_for_want_of_a_channel_at_the_same_wavevector_of_this_cell": {"lower grain": 6.0, "upper grain": 5.0}, "change_in_the_resistance_on_every_other_k_point_percent": 2.0}, "PBEsol": {"specific_resistance_fOhm_m2": 3.34, "conductance_per_fOhm_m2": 0.2183, "perfect_crystal's_ballistic_conductance_per_fOhm_m2": {"lower grain": 0.806, "upper grain": 0.801}, "percent_of_channels_reflected": {"lower grain": 72.9, "upper grain": 72.7}, "percent_that_must_reflect_for_want_of_a_channel_at_the_same_wavevector_of_this_cell": {"lower grain": 6.0, "upper grain": 5.0}, "change_in_the_resistance_on_every_other_k_point_percent": 0.9}, "LAK": {"specific_resistance_fOhm_m2": 3.52, "conductance_per_fOhm_m2": 0.209, "perfect_crystal's_ballistic_conductance_per_fOhm_m2": {"lower grain": 0.796, "upper grain": 0.784}, "percent_of_channels_reflected": {"lower grain": 73.7, "upper grain": 73.4}, "percent_that_must_reflect_for_want_of_a_channel_at_the_same_wavevector_of_this_cell": {"lower grain": 6.0, "upper grain": 5.0}, "change_in_the_resistance_on_every_other_k_point_percent": 2.4}}, "its_range_across_methods_as_percent_of_their_mean": 5.3, "resistivity_that_one_such_boundary_across_a_line_every_10_nm_would_add_uOhm_cm": {"r²SCAN": 34.0, "PBEsol": 33.4, "LAK": 35.2}, "the_clean_boundary": {"r²SCAN_energy_J_m2": 1.13, "specific_resistance_fOhm_m2": {"r²SCAN": 2.97, "PBEsol": 2.86, "LAK": 3.09}}, "added_resistance": {"fOhm_m2": {"r²SCAN": 0.44, "PBEsol": 0.48, "LAK": 0.43}, "as_percent_of_the_clean": {"r²SCAN": 14.7, "PBEsol": 16.7, "LAK": 13.9}, "agreement": "Every method has the resistance rise.", "fOhm_m2_on_every_other_k_point": {"r²SCAN": 0.45, "PBEsol": 0.46, "LAK": 0.48}}, "the_boundary": {"about": "In r²SCAN, against the perfect crystal with as many atoms, so that the excess volume and the changes in pairs include the change of composition. An atom is disturbed if its dozen or so nearest neighbours lie, as a root mean square, over 0.23 Å from their places on either side, where one of the wrong element counts as missing. A guest's neighbours reach to 1.25 times its shortest bond to another element, allowing for the atoms' sizes.", "the_guest_in_the_bulk": {"sort": "in an atom's place", "neighbours_A": [["Co", 2.27], ["Co", 2.27], ["Co", 2.27], ["Co", 2.27], ["Si", 2.65], ["Si", 2.65], ["Si", 2.65], ["Si", 2.65], ["Si", 2.65], ["Si", 2.66]], "Voronoi_volume_A3": 13.2, "Bader_charge_e": 0.25}, "with_the_guests": {"repeat's_area_A2": 100.9, "excess_volume_A3_per_A2": -0.64, "disturbed_atoms_per_nm2": 64.4, "thickness_of_their_layer_A": 7.4, "change_in_pairs_within_2.48_A_per_nm2": {"Si–Si": 4.0, "Si–Co": 13.9, "Co–Co": 5.9}, "shortest_distances_A": {"Si–Si": {"here": 2.41, "in_the_bulk": 2.66}, "Si–Co": {"here": 2.18, "in_the_bulk": 2.3}, "Co–Co": {"here": 2.38, "in_the_bulk": 3.76}}, "roomiest_hole's_distance_to_its_atoms_A": {"here": 2.3, "in_the_bulk": 2.3}}, "clean": {"repeat's_area_A2": 100.9, "excess_volume_A3_per_A2": 0.18, "disturbed_atoms_per_nm2": 66.4, "thickness_of_their_layer_A": 9.1, "change_in_pairs_within_2.48_A_per_nm2": {"Si–Si": 5.9, "Si–Co": -12.9, "Co–Co": 0.0}, "shortest_distances_A": {"Si–Si": {"here": 2.29, "in_the_bulk": 2.66}, "Si–Co": {"here": 2.17, "in_the_bulk": 2.3}, "Co–Co": {"here": 2.54, "in_the_bulk": 3.76}}, "roomiest_hole's_distance_to_its_atoms_A": {"here": 2.3, "in_the_bulk": 2.3}}}, "structure": {"repeat_in_the_plane_A": [[7.5173, 0.0, 0.0], [1.8793, 13.4211, 0.0]], "lower_crystal": {"fills_the_heights_below_A": 0.0, "vectors_A": [[-3.7586, 0.0, 0.0], [-1.8793, -13.4211, 0.0], [0.0, 5.2632, 0.7443]], "atoms_A": [["Co", 13.155, -2.632, -0.372], ["Si", 11.276, -1.316, -0.186], ["Si", 7.517, 1.316, 0.186]]}, "atoms_between_A": [["Si", 3.752, 1.282, 0.193], ["Si", 7.523, 1.287, 0.196], ["Co", 5.632, 2.575, 0.402], ["Co", 1.886, 2.618, 0.429], ["Si", 7.515, 3.934, 0.583], ["Si", 3.765, 3.942, 0.591], ["Si", 3.762, 6.513, 0.866], ["Si", 7.507, 6.565, 0.944], ["Co", 1.908, 7.889, 1.127], ["Co", 5.602, 7.921, 1.158], ["Si", 3.753, 9.278, 1.191], ["Si", 7.52, 9.235, 1.268], ["Si", 7.523, 11.818, 1.574], ["Si", 3.762, 11.84, 1.664], ["Co", 5.672, 13.158, 1.933], ["Co", 1.859, 13.158, 1.937], ["Si", 5.644, 1.105, 2.091], ["Si", 1.884, 1.056, 2.137], ["Si", 5.628, 3.608, 2.375], ["Si", 1.894, 3.611, 2.397], ["Co", 7.515, 4.953, 2.634], ["Co", 3.766, 5.05, 2.646], ["Si", 1.792, 6.363, 2.755], ["Si", 5.729, 6.366, 2.761], ["Co", 3.749, 7.629, 3.015], ["Si", 1.779, 8.97, 3.167], ["Si", 5.742, 8.983, 3.17], ["Co", 3.758, 10.136, 3.282], ["Co", 7.527, 10.358, 3.321], ["Si", 5.538, 11.508, 3.513], ["Si", 1.989, 11.506, 3.521], ["Co", 7.526, 12.864, 3.778], ["Si", 3.671, 0.73, 3.99], ["Si", 0.099, 0.723, 4.004], ["Co", 5.634, 2.036, 4.257], ["Co", 1.891, 2.14, 4.257], ["Si", 7.507, 3.39, 4.296], ["Si", 3.775, 3.411, 4.304], ["Co", 1.87, 4.786, 4.35], ["Co", 5.65, 4.751, 4.354], ["Co", 5.61, 7.442, 4.875], ["Co", 1.909, 7.452, 4.922], ["Si", 7.515, 8.706, 4.985], ["Si", 3.765, 5.998, 5.046], ["Si", 7.513, 6.05, 5.049], ["Si", 3.758, 8.809, 5.188], ["Si", 3.766, 11.211, 5.358], ["Si", 7.527, 11.055, 5.543], ["Co", 5.673, 12.44, 5.58], ["Co", 1.855, 12.416, 5.598], ["Co", 7.535, 1.9, 6.012], ["Co", 3.75, 1.877, 6.021], ["Si", 5.643, 0.371, 6.196], ["Si", 1.885, 0.311, 6.198], ["Si", 5.643, 3.377, 6.282], ["Si", 1.886, 3.366, 6.291], ["Co", 5.646, 9.754, 6.555], ["Co", 1.89, 5.559, 6.601], ["Co", 5.64, 5.602, 6.604], ["Co", 1.89, 9.753, 6.691], ["Si", 1.887, 7.649, 7.592], ["Si", 7.521, 5.979, 7.645], ["Si", 3.767, 5.978, 7.651], ["Si", 5.643, 7.716, 7.697], ["Co", 7.524, 0.22, 7.724], ["Co", 3.765, 0.17, 7.744], ["Si", 3.858, 9.603, 7.946], ["Si", 7.433, 9.6, 7.949], ["Co", 5.645, 1.924, 7.957], ["Co", 1.89, 1.901, 7.963], ["Co", 3.765, 3.812, 8.099], ["Co", 7.529, 3.815, 8.104], ["Si", 1.883, 11.496, 8.237], ["Si", 5.645, 11.407, 8.314], ["Si", 3.766, 13.169, 8.937], ["Si", 7.522, 13.183, 8.944], ["Co", 7.558, 7.617, 9.082], ["Co", 3.731, 7.618, 9.087], ["Si", 3.77, 1.782, 9.294], ["Si", 7.523, 1.791, 9.304], ["Co", 1.887, 9.347, 9.32], ["Si", 1.89, 3.642, 9.543], ["Si", 5.643, 3.651, 9.55], ["Co", 3.73, 11.077, 9.688], ["Co", 7.557, 11.084, 9.69], ["Si", 7.528, 5.378, 9.996], ["Si", 3.765, 5.379, 10.0], ["Si", 5.645, 7.289, 10.368], ["Si", 1.885, 7.176, 10.39], ["Co", 1.891, 1.492, 10.5], ["Co", 5.643, 1.504, 10.504], ["Si", 7.433, 9.099, 10.807], ["Si", 3.856, 9.098, 10.81], ["Si", 5.644, 10.929, 11.033], ["Si", 1.885, 11.01, 11.099], ["Co", 5.648, 5.155, 11.231], ["Co", 1.887, 5.108, 11.251], ["Si", 3.765, 12.759, 11.414], ["Si", 7.529, 12.764, 11.426], ["Si", 7.523, 1.217, 11.83], ["Si", 3.769, 1.213, 11.83], ["Co", 1.883, 8.868, 11.925], ["Co", 5.647, 8.838, 12.107], ["Si", 1.892, 3.026, 12.205], ["Si", 5.649, 3.052, 12.206], ["Si", 7.521, 4.887, 12.578], ["Si", 3.77, 4.881, 12.578], ["Co", 5.634, 12.508, 12.709], ["Co", 1.9, 12.538, 12.75], ["Si", 1.888, 6.725, 12.925], ["Si", 5.649, 6.711, 12.947], ["Si", 3.731, 8.57, 13.328], ["Si", 7.555, 8.59, 13.346], ["Co", 3.762, 2.771, 13.509], ["Co", 7.538, 2.779, 13.509], ["Si", 1.888, 10.42, 13.684], ["Si", 5.655, 10.432, 13.723]], "upper_crystal": {"fills_the_heights_above_A": 13.875, "vectors_A": [[-3.7586, 0.0, 0.0], [1.8794, -13.4211, 0.0], [0.0, 3.6842, 0.7443]], "atoms_A": [["Co", 11.286, -1.954, 17.968], ["Si", 9.407, -1.691, 16.666], ["Si", 5.648, -1.165, 14.061]]}}, "notes_on_the_results": {"doubts": ["Fewer than two of the independent searches ended on a form that r²SCAN puts within 0.03 J/m² of this one, so a lower one may well exist.", "Moments lower the cell with its guests by 0.09 eV in r²SCAN (with up to 0.6 μB). Not every method gains by them, so they may be a functional's error. The energy takes that state, unrelaxed, but the structure and the resistance are those of the higher state without spin.", "Moments lower the guest's cell of the bulk by 0.32 eV in r²SCAN (with up to 1.7 μB) and 0.05 eV in RPBE (with up to 1.2 μB). Not every method gains by them, so they may be a functional's error. The energy takes that state, unrelaxed, but the structure and the resistance are those of the higher state without spin.", "In r²SCAN, PBEsol and LAK: a crystal's potential in the slab strays from its bulk's by over 0.15 eV somewhere, so the slab may be too short."]}, "run_times": ["search for the boundary's low forms, on the learned potentials PET-MAD-XS and PET-MAD, 5 runs: 6,027 to 6,102 s each on 32 vCPUs (AMD EPYC).", "anneals by molecular dynamics, and relaxations with a learned potential, and not DFT (234 atoms): 489 s on one shared H100.", "r²SCAN relaxation of a form of the boundary, in our DFT code, 19 runs (234 atoms): 11 to 25 s each on one H100.", "r²SCAN relaxation of the guest in the perfect crystal, in our DFT code (144 atoms): 11 s on one H100.", "r²SCAN single point of the perfect supercell, in our DFT code, 2 runs (144 atoms): 8 to 44 s each on one H100.", "r²SCAN single point of the guest in the perfect crystal, in our DFT code (144 atoms): 97 s on one H100.", "PBEsol relaxation of the bulk, in our DFT code (3 atoms): 7 s on 16 vCPUs (AMD EPYC).", "PBEsol single point of the guest in the perfect crystal, in our DFT code (144 atoms): 56 s on one H100.", "PBEsol single point of the perfect supercell, in our DFT code (144 atoms): 27 s on one H100.", "RPBE relaxation of the bulk, in our DFT code (3 atoms): 10 s on 16 vCPUs (AMD EPYC).", "RPBE single point of the guest in the perfect crystal, in our DFT code (144 atoms): 58 s on one H100.", "RPBE single point of the perfect supercell, in our DFT code (144 atoms): 31 s on one H100.", "r²SCAN single point of the bicrystal with its guests, in our DFT code (234 atoms): 202 s on one H100.", "r²SCAN single points of the grains' perfect crystals, in our DFT code (3 atoms): 16 s on one H200.", "PBEsol single point of the bicrystal with its guests, in our DFT code (234 atoms): 25 s on one H100.", "PBEsol single points of the grains' perfect crystals, in our DFT code (3 atoms): 15 s on one H200.", "RPBE single point of the bicrystal with its guests, in our DFT code (234 atoms): 36 s on one H100.", "RPBE single points of the grains' perfect crystals, in our DFT code (3 atoms): 13 s on one H200.", "r²SCAN single point of the bicrystal, in our DFT code (234 atoms): 47 s on one H200.", "PBEsol single point of the bicrystal, in our DFT code (234 atoms): 19 s on one H200.", "RPBE single point of the bicrystal, in our DFT code (234 atoms): 36 s on one H200.", "r²SCAN transmission in our DFT code, 2 runs (357 atoms): 168 to 174 s each on one H100.", "PBEsol transmission in our DFT code, 2 runs (357 atoms): 136 to 145 s each on one H100.", "LAK transmission in our DFT code, 2 runs (357 atoms): 200 to 215 s each on one H100."]}